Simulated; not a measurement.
{"formula": "C4H8Cl3NO", "space_group": "Cc", "property": "effective masses", "method": {"name": "r²SCAN+rVV10 without spin–orbit coupling or phonons, as the bare bands' conductivity masses, averaged over each edge's carriers at 300 K", "program": "The DFT code and BoltzTraP2 26.3.1"}, "notes": ["A carrier's mass is the harmonic mean over directions.", "The distance to the next band is the least at one k-point, among the states within 0.1 eV of the edge.", "A density-of-states mass gives the effective density of states at 300 K, and can lie under the conductivity mass where a band isn't parabolic.", "Coordinates of k are in the reciprocal axes of the conventional cell.", "The remaining notes are on the crystal's structure and ground state.", "In a crystal of molecules, the gap in r²SCAN+rVV10 was typically 35 to 45% narrower than by G₀W₀ in our tests."], "values": {"electron_mass_mₑ": 6.2, "electron_masses_by_direction_mₑ": {"at 7° from the normal to the bc plane": 4.0, "along b": 5.6, "at 7° from c": 18}, "electron_density_of_states_mass_mₑ": 7.6, "effective_density_of_conduction_states_at_300_K_per_cm3": 5.3e+20, "conduction_bottom_at": "zone-boundary point k = (0, 1, 0)", "distance_to_the_next_conduction_band_eV": 0.0, "hole_mass_mₑ": 5.8, "hole_masses_by_direction_mₑ": {"along b": 4.7, "at 22° from [10−1]": 5.2, "at 2° from [101]": 8.6}, "hole_density_of_states_mass_mₑ": 4.9, "effective_density_of_valence_states_at_300_K_per_cm3": 2.7e+20, "valence_top_at": "Γ", "distance_to_the_next_valence_band_eV": 0.0}, "structure": {"cell": {"a": 8.118, "b": 8.568, "c": 12.263, "beta": 108.33}, "sites": [["C", "4a", 0, 0.0053, 0], ["C", "4a", 0.0108, 0.3049, 0.2221], ["C", "4a", 0.0207, 0.413, 0.7086], ["C", "4a", 0.3712, 0.0371, 0.8325], ["H", "4a", 0.0627, 0.0974, 0.0601], ["H", "4a", 0.0817, 0.4431, 0.6442], ["H", "4a", 0.1106, 0.3441, 0.7766], ["H", "4a", 0.2496, 0.0231, 0.2885], ["H", "4a", 0.3429, 0.1513, 0.8615], ["H", "4a", 0.4421, 0.0321, 0.4075], ["H", "4a", 0.4041, 0.1565, 0.1699], ["H", "4a", 0.4588, 0.2919, 0.7604], ["O", "4a", 0.0945, 0.2816, 0.1551], ["N", "4a", 0.4738, 0.055, 0.7558], ["Cl", "4a", 0.1523, 0.1465, 0.5068], ["Cl", "4a", 0.324, 0.4348, 0.0423], ["Cl", "4a", 0.425, 0.4125, 0.3605]], "relaxed_in": "r²SCAN+rVV10", "starting_structure": "a measured one from the Crystallography Open Database"}, "ground_state": {"method": "r²SCAN+rVV10", "program": "dft", "energy_above_hull_meV_per_atom": 285, "magnetic_order": "none"}, "notes_on_the_results": {"notes": ["The remaining notes are on the crystal's structure and ground state.", "Its volume ends 8% smaller than in the measured structure from which it began. The calculation leaves out thermal and zero-point expansion."], "on_the_method": {"known_error": "We have no test on crystals of molecules or on bands as narrow as its electrons' and holes', whose masses depend strongly on the functional, and whose real carriers often hop as small polarons."}}, "run_times": {"this_property": ["r²SCAN+rVV10 single point with band energies, 5 runs (34 atoms, 24 k-points): from 17 s (bands at 44 k-points) to 93 s (bands at 320 k-points) on 16 vCPUs, summing to 3.4 min.", "BoltzTraP2, band interpolation and Boltzmann transport (34 atoms, 5 bands, 363 irreducible k-points): 5 s on 4 vCPUs (AMD EPYC).", "Together these used 55 vCPU-minutes."]}}